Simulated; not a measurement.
{"formula": "C2H8NNaO6P2", "space_group": "P-1", "property": "electronic permittivity and Born charges", "method": {"name": "HSE06 perturbation theory, with the ions held, on the structure from r²SCAN+rVV10", "program": "dft", "known_error": "In our tests of HSE06 on 19 crystals without moments, the electronic permittivity was typically 2% from the measured one, and at worst 35% too low, but no tested crystal was molecular or hydrogen-bonded."}, "notes": ["The indices and the reflectance, at normal incidence, hold well below the gap and above the vibrations, and the polarisability is by Clausius and Mossotti's relation. A single permittivity is a mean over directions, and the single index and the reflectance follow from the mean electronic permittivity. The principal indices are listed lowest first, and the birefringence is their spread.", "Tensors have x along a and y in the plane of a and b, and a Born tensor is that of the atom at its site's listed position, with a row for each direction of the field. An element's sites are numbered in the structure's order.", "The structure's stability wasn't tested in HSE06.", "The remaining notes are on the crystal's structure and ground state.", "The gap in r²SCAN+rVV10 is typically 20 to 30% too narrow, by our tests."], "structure": {"cell": {"a": 5.502, "b": 7.965, "c": 8.99, "alpha": 98.56, "beta": 101.96, "gamma": 101.45}, "sites": [["Na", "2i", 0.0506, 0.3711, 0.3499], ["C", "2i", 0.2536, 0.1966, 0.7687], ["C", "2i", 0.3002, 0.2928, 0.9362], ["P", "2i", 0.3483, 0.9878, 0.7675], ["P", "2i", 0.4044, 0.3437, 0.6532], ["O", "2i", 0.1703, 0.8855, 0.8591], ["O", "2i", 0.2413, 0.4721, 0.6332], ["O", "2i", 0.2728, 0.8823, 0.6045], ["O", "2i", 0.3138, 0.5941, 0.2754], ["O", "2i", 0.3485, 0.2223, 0.4852], ["O", "2i", 0.3742, 0.9749, 0.1481], ["N", "2i", 0.028, 0.844, 0.3009], ["H", "2i", 0.0824, 0.8962, 0.4183], ["H", "2i", 0.0983, 0.7314, 0.289], ["H", "2i", 0.1316, 0.9254, 0.2441], ["H", "2i", 0.23, 0.4118, 0.9389], ["H", "2i", 0.2014, 0.2111, 1.0031], ["H", "2i", 0.2473, 0.9162, 0.9757], ["H", "2i", 0.4998, 0.188, 0.4549], ["H", "2i", 0.5033, 0.328, 0.9927]], "relaxed_in": "r²SCAN+rVV10", "starting_structure": "a measured one from the Crystallography Open Database"}, "values": {"electronic_permittivity": 2.41, "refractive_index": 1.55, "principal_refractive_indices": [1.522, 1.566, 1.568], "birefringence": 0.046, "reflectance_below_the_gap": 0.047, "electronic_polarisability_Å3_per_formula_unit": 14.1, "electronic_permittivity_tensor": [[2.45, -0.03, 0], [-0.03, 2.33, -0.02], [0, -0.02, 2.45]], "born_charges_e": [{"site": "Na", "mean": 1.14, "tensor": [[1.14, 0.06, 0.09], [-0.01, 1.27, -0.06], [0.11, 0.02, 1.02]]}, {"site": "C1", "mean": -0.28, "tensor": [[0.09, 0.07, 0.26], [0.06, -0.61, 0.1], [0.25, 0.17, -0.33]]}, {"site": "C2", "mean": -0.08, "tensor": [[-0.14, -0.02, -0.14], [0.04, -0.09, 0.01], [0.06, 0.02, 0]]}, {"site": "P1", "mean": 2.91, "tensor": [[2.7, -0.09, 0.06], [-0.13, 2.76, 0.12], [0.09, -0.11, 3.28]]}, {"site": "P2", "mean": 2.8, "tensor": [[2.92, -0.02, -0.05], [0.01, 2.69, -0.11], [-0.09, -0.03, 2.79]]}, {"site": "O1", "mean": -1.52, "tensor": [[-1.13, -0.24, 0.1], [-0.31, -1.35, 0.45], [0.26, 0.49, -2.07]]}, {"site": "O2", "mean": -1.45, "tensor": [[-1.53, 0.37, -0.11], [0.52, -1.73, 0.31], [-0.07, 0.19, -1.09]]}, {"site": "O3", "mean": -1.65, "tensor": [[-1.38, 0.26, 0.15], [0.24, -1.27, -0.48], [0.16, -0.47, -2.28]]}, {"site": "O4", "mean": -1.5, "tensor": [[-2.17, -0.11, -0.19], [-0.14, -1.25, -0.05], [-0.22, -0.02, -1.08]]}, {"site": "O5", "mean": -1.42, "tensor": [[-1.38, 0.22, 0.46], [0.26, -1.06, -0.31], [0.57, -0.41, -1.83]]}, {"site": "O6", "mean": -1.66, "tensor": [[-2.07, -0.08, -0.36], [-0.05, -0.95, 0.21], [-0.48, 0.07, -1.95]]}, {"site": "N", "mean": -0.78, "tensor": [[-1.04, 0.06, 0.1], [0.01, -0.62, 0.04], [-0.08, 0.1, -0.69]]}, {"site": "H1", "mean": 0.52, "tensor": [[0.3, -0.02, 0.26], [0, 0.3, 0.04], [0.18, -0.02, 0.96]]}, {"site": "H2", "mean": 0.57, "tensor": [[0.94, -0.54, -0.09], [-0.3, 0.55, 0], [-0.01, -0.06, 0.23]]}, {"site": "H3", "mean": 0.57, "tensor": [[0.91, 0.35, -0.42], [0.23, 0.42, -0.16], [-0.24, -0.15, 0.38]]}, {"site": "H4", "mean": 0.04, "tensor": [[0.08, 0.12, 0.01], [0.13, -0.03, 0.02], [0.04, -0.01, 0.08]]}, {"site": "H5", "mean": 0.06, "tensor": [[0.12, -0.08, 0.05], [-0.07, 0.04, 0], [0.06, 0, 0.02]]}, {"site": "H6", "mean": 0.86, "tensor": [[0.42, 0, 0.25], [-0.04, 0.29, -0.29], [0.29, 0, 1.88]]}, {"site": "H7", "mean": 0.78, "tensor": [[1.26, -0.29, -0.4], [-0.41, 0.47, 0.16], [-0.78, 0.23, 0.6]]}, {"site": "H8", "mean": 0.07, "tensor": [[-0.04, -0.03, -0.05], [-0.05, 0.18, -0.01], [-0.09, 0, 0.07]]}]}, "ground_state": {"method": "r²SCAN+rVV10", "program": "dft", "energy_above_hull_meV_per_atom": 82, "magnetic_order": "none"}, "notes_on_the_results": {"notes": ["Light that passes straight through the layers has indices of 1.523 and 1.567, which differ by 0.044."]}, "run_times": {"this_property": ["HSE06 single point (40 atoms, 12 k-points): 18 s on 16 vCPUs (Intel Xeon).", "HSE06 DFPT permittivity and Born charges with their ground state (40 atoms, 12 k-points, further k-points of its own for the field's response): 2.8 min on 16 vCPUs (Intel Xeon).", "Together these used 50 vCPU-minutes."]}}